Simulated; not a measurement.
{"formula": "NaAlGe", "space_group": "P4/nmm", "property": "sound speeds, the Debye temperature, and rough estimates of the thermal conductivity", "method": {"name": "Christoffel's equation for sound, starting from the crystal as relaxed in AM05", "program": "VASP 6.6.1", "run_in": "AM05", "by_quantity": ["Debye temperature, longitudinal speed of sound, transverse speed of sound: AM05, from the elastic constants"], "in_general": "The elastic constants, from strained cells in the ground state's own method, give the speeds and the Debye temperature. Cahill's model gives the conductivity of a glass, and Slack's formula a rough one for the crystal, with no scattering calculated and the anharmonicity guessed from Poisson's ratio. In our test on 51 measured crystals, with r²SCAN's elastic constants, Slack's was typically off by a factor of 2.6, either way. The ground state's own program gives the stresses. Our own scripts fit the elastic constants to them, and apply the published formulas."}, "structure": {"origin_choice": 2, "cell": {"a": 4.138, "c": 7.404}, "sites": [["Na", "2c", 0.25, 0.25, 0.3604], ["Al", "2a", 0.75, 0.25, 0], ["Ge", "2c", 0.25, 0.25, 0.7856]], "relaxed_in": "AM05", "starting_structure": "a measured one from the Crystallography Open Database"}, "values": {"longitudinal_sound_speed_of_a_polycrystal_in_km/s": 4.59, "shear_sound_speed_of_a_polycrystal_in_km/s": 2.65, "Debye_mean_of_the_sound_speeds_in_km/s": 2.93, "highest_sound_speed_in_any_direction_in_km/s": 5.08, "lowest_sound_speed_in_any_direction_in_km/s": 2.41, "acoustic_impedance_of_a_polycrystal_in_MRayl": 14.8, "Debye_temperature_from_the_elastic_constants_in_K": 316, "least_lattice_thermal_conductivity_at_300_K_by_Cahill's_model_in_W/(m_K)": 0.67, "lattice_thermal_conductivity_at_300_K_by_Slack's_formula_in_W/(m_K)": null}, "notes_on_the_results": {"notes": ["Sound, from the elastic constants by VASP's AM05: in a polycrystal 4.59 km/s lengthwise and 2.65 in shear, from a bulk modulus of 37.7 GPa, a shear modulus of 22.6 GPa and a density of 3.21 g/cm³. Its acoustic impedance is 14.8 MRayl.", "The three waves' speeds in km/s are 5.08, 2.56 and 2.41 along a; 4.25, 2.56 and 2.56 along c. Over all directions they range from 2.41 to 5.08.", "Debye temperature: 316 K, from a mean speed of 2.93 km/s, which is over the single crystal's directions and weights the slowest waves most.", "Cahill's model gives 0.67 W/(m K) at 300 K for the conductivity that its lattice would have as a glass, which is roughly the least that it could have.", "In AM05 it is a metal, whose electrons carry and scatter heat, so Slack's estimate is left out."]}, "run_times": {"this_calculation": ["The learned potential PET-OMat, finite-difference Hessian to precondition DFT's relaxation, 4 runs (6 atoms): 9 to 10 s each on 4 vCPUs (Intel Xeon), summing to 38 s.", "VASP, AM05 relaxation in a fixed cell for the elastic constants, 4 runs (6 atoms, 2,304 k-points): from 5.5 min (3 steps) to 15 min (4 steps) on 16 vCPUs, summing to 38 min.", "Together these used 10 vCPU-hours."]}}